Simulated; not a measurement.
{"material": "amorphous Si₅₉B₂₃Ti₁₈ oxide", "nominal_atomic_percent": {"B": 7.97, "O": 65.34, "Si": 20.45, "Ti": 6.24}, "how_its_cells_were_made": "The learned potential PET-MAD-S 1.6 cooled 6 melts of about 100 atoms (starting temperature 4200 to 4500 K) at 120 K/ps, with its pressure corrected to DFT's, to 45% of their starting temperature, and then to 300 K in a few ps. VASP, in r²SCAN+rVV10 without spin, then relaxed each glass's atoms and volume at 0 K. Springs kept the hot anions from pairing. So fast a quench leaves more disorder than a real glass has, and the composition may really crystallise or unmix.", "cell": "Number 3 of 6. One cell's values scatter about the glass's.", "atoms_in_the_cell": {"B": 8, "O": 66, "Si": 21, "Ti": 6}, "structure": {"method": "A learned potential's quench, last relaxed in r²SCAN+rVV10 by our DFT code.", "cubic_cell_side_angstrom": 11.564, "positions_angstrom": {"B": [[11.45, 2.37, 1.58], [6.34, 1.48, 9.83], [5.53, 2.98, 2.43], [4.3, 1.27, 8.52], [1.45, 1.38, 4.23], [3.75, 9.76, 2.79], [1.84, 6.61, 0.37], [10.7, 4.24, 3.35]], "O": [[10.87, 6.57, 9.05], [0.06, 1.96, 7.82], [11.26, 1.01, 1.57], [9.45, 0.34, 3.7], [8.02, 1.21, 1.69], [10.96, 8.58, 7.43], [5.05, 1.08, 9.66], [9.61, 8.76, 9.72], [8.47, 5.63, 9.64], [6.29, 3.19, 3.63], [3.12, 7.14, 5.33], [11.36, 4.57, 4.51], [10.65, 10.06, 5.36], [4.12, 2.52, 8.0], [7.37, 5.78, 1.95], [3.81, 0.19, 7.84], [10.5, 9.45, 2.68], [7.23, 9.37, 10.49], [7.98, 10.08, 2.46], [6.1, 3.65, 6.01], [10.63, 4.84, 10.98], [5.56, 3.91, 1.47], [4.8, 1.87, 2.33], [6.45, 7.22, 9.12], [0.88, 4.22, 6.93], [4.84, 8.44, 10.78], [11.04, 3.13, 2.65], [6.45, 0.06, 6.6], [4.11, 9.54, 5.91], [2.51, 1.7, 3.42], [2.91, 9.06, 3.61], [4.04, 11.06, 3.06], [10.26, 4.12, 8.45], [4.59, 1.29, 4.95], [8.72, 7.57, 3.23], [0.05, 10.16, 0.31], [6.18, 4.64, 8.76], [7.99, 3.62, 0.57], [2.4, 4.62, 4.85], [4.89, 5.37, 4.42], [9.13, 10.85, 11.36], [0.5, 10.99, 7.4], [8.96, 8.38, 0.72], [9.61, 0.24, 7.95], [0.93, 0.14, 4.14], [0.57, 2.94, 0.53], [8.06, 1.92, 6.01], [7.1, 1.78, 8.72], [4.33, 9.16, 1.71], [1.49, 9.09, 5.88], [3.14, 7.01, 0.58], [7.56, 5.43, 4.49], [4.0, 5.24, 6.89], [0.83, 7.54, 0.37], [6.35, 5.54, 11.17], [1.62, 5.29, 0.14], [0.99, 2.31, 5.11], [9.6, 1.79, 11.16], [5.57, 9.57, 8.46], [11.53, 0.33, 9.83], [6.86, 0.42, 3.83], [1.02, 3.77, 9.59], [0.69, 8.77, 9.67], [9.68, 5.05, 2.95], [2.54, 9.47, 11.41], [6.84, 1.56, 11.07]], "Si": [[3.56, 5.61, 5.36], [6.02, 8.65, 9.73], [6.88, 5.77, 9.67], [0.19, 3.51, 8.22], [6.85, 4.71, 0.88], [8.77, 9.34, 10.97], [10.92, 8.18, 8.98], [6.24, 4.52, 4.63], [0.98, 9.04, 11.26], [8.11, 0.09, 2.83], [0.14, 9.69, 6.52], [2.89, 8.73, 5.19], [3.73, 8.52, 0.36], [8.19, 2.02, 0.29], [3.97, 1.04, 3.45], [11.2, 0.48, 8.27], [9.06, 8.85, 2.27], [8.39, 5.98, 3.17], [0.57, 4.21, 11.11], [1.02, 3.91, 5.35], [10.02, 5.3, 9.55]], "Ti": [[10.73, 0.22, 11.46], [5.08, 3.97, 7.53], [4.95, 10.57, 7.12], [10.9, 10.87, 3.77], [6.42, 1.49, 5.14], [8.01, 0.9, 7.43]]}}, "density": {"method": "The volume that VASP's r²SCAN+rVV10 gave after the learned potential's quench.", "known_error": "It was 4% from the measured density (root mean square) in 45 oxide glasses and dense films.", "g_per_cm3": 2.17}, "thermal_conductivity": {"method": "Calculated by the harmonic theory of Allen and Feldman, in r²SCAN+rVV10 without spin, by our plane-wave PAW DFT code. That relaxed the cell's atoms again at its volume, to 0.003 eV/Å, and found its force constants by perturbation theory, at 500 eV and Γ. They were interpolated to 4×4×4 wavevectors, with the long-ranged forces of the Born charges. A mode's diffusivity sums its couplings to the others by the heat flux, and we gave that sum's delta function a Gaussian's standard deviation of 1.5 meV, which is four spacings of the lower half of the modes. The modes have Bose–Einstein statistics, and the structure is frozen at every temperature. Anharmonicity, the long free paths of sound waves, any electrons' heat and a film's interfaces are left out.", "known_error": "It usually reads low, and it failed its check on films. For about 55 bulk oxide glasses at room temperature, it gave a median 0.8 of the measured value, and 0.65 to 1.1 for eight in ten. About a quarter of those were measured as diffusivities, which we multiplied by our own heat capacities. For 19 oxide and nitride films the median was 0.8 too, but that range was 0.5 to 1.6, and it predicted the changes between one laboratory's films no better than assuming none. In–Zn and In–Ga–Zn oxides read 0.45 to 0.75, and no oxide of Hf or Zr could be checked. Other temperatures are nearly unchecked, and the cold values can be much lower still, as Si₃N₄'s was at 100 K.", "cautions": ["Some of these results are doubtful; see the notes after them."], "at_300_k_w_per_m_k": 0.802, "along_x_y_and_z_at_300_k_w_per_m_k": [0.67, 0.938, 0.797], "by_temperature_w_per_m_k": {"100 K": 0.445, "150 K": 0.585, "200 K": 0.68, "250 K": 0.749, "300 K": 0.802, "400 K": 0.875, "500 K": 0.922, "600 K": 0.954}, "notes_on_the_results": {"cautions": ["In this cell, some interpolated modes away from Γ are imaginary, and are left out."]}}, "dielectric_response": {"method": "Perturbation theory in r²SCAN+rVV10 by our DFT code, on a shifted 2×2×2 mesh, with the ions' part from the harmonic modes at Γ. One soft mode can dominate that part in a cell.", "known_error": "These weren't themselves checked against measurements. In 356 oxide cells both constants were a median 2% above those of a method in VASP, whose static constant erred by about 25% against measured oxides. That one was 1.6 to 1.8 times too high for five of nine films with much La or Zr, and only 0.4 to 0.6 of the four highest measured constants, those of Nb₂O₅, SrTa₂O₆, LaLuO₃ and a bismuth borate.", "electronic_dielectric_constant": 2.33, "static_dielectric_constant": 4.46, "mean_born_charges_e": {"B": 2.32, "O": -1.7, "Si": 3.43, "Ti": 3.64}}, "run_times": ["r²SCAN+rVV10 relaxation, perturbation theory with a field and Allen–Feldman sums in our DFT code (101 atoms): 515 s on 16 vCPUs (AMD EPYC)."]}